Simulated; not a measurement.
{"formula": "SrLaAsSe", "space_group": "R3m", "property": "lattice thermal conductivity", "of": {"temperature_K": 300}, "method": {"name": "the phonons' Boltzmann equation with three-phonon, four-phonon and isotope scattering, and wave-like tunnelling between branches, on forces from r²SCAN+rVV10", "program": "The DFT code, phono3py 4.13 and FourPhonon 1.3, with our own scripts for the force constants", "known_error": "In our test of r²SCAN near 300 K on 44 crystals that are bonded in three dimensions, it lay typically 13% above single crystals' measured values and 50% above polycrystals', and one in ten was off by a factor of 2."}, "notes": ["The crystal is taken as perfectly ordered, and any mixing of its elements on one kind of site, as in a solid solution, would usually lower the conductivity, and greatly if their masses differ widely.", "The conductivity is a mean over directions, for the perfect lattice as it is at 0 K, whether or not that survives to this temperature.", "The force constants were fitted to the forces in 150 randomly displaced supercells, with Born charges found by perturbation theory with r²SCAN.", "The strongest bonds set the cubic forces' share, which says little of a loosely held atom.", "The carriers' medians are weighted by the heat that each mode carries, and that of the free path needn't be the product of the other two. These medians follow whichever modes still carry the heat, so more scattering can raise them.", "Branches are counted from the lowest at each wavevector.", "The phonons' mesh has 3,249 wavevectors, and a listed mode's share of the heat is that of all its equivalent wavevectors together. The modes nearest Γ also stand for the longer waves that the mesh misses, so their shares, and those of the lowest frequencies, depend on the mesh.", "Tunnelling between branches is in the conductivity, and is left out of the shares of the heat and of the medians.", "The grains' walls are taken to scatter every phonon. The values by axis within one grain include tunnelling.", "Wavevectors q are in the reciprocal axes of the conventional cell.", "The remaining notes are on the crystal's structure and ground state.", "The gap in r²SCAN+rVV10 is typically 20 to 30% too narrow, by our tests."], "structure": {"cell": {"a": 4.402, "c": 21.583}, "sites": [["Sr", "3a", 0, 0, 0], ["La", "3a", 0, 0, 0.4933], ["As", "3a", 0, 0, 0.753], ["Se", "3a", 0, 0, 0.2456]], "relaxed_in": "r²SCAN+rVV10", "starting_structure": "a calculated one from the Alexandria database"}, "values": {"conductivity_W_per_m_K": 9.0, "conductivity_by_axis_W_per_m_K": {"a": 9.9, "b": 9.9, "c": 7.2}, "isotopically_pure_conductivity_W_per_m_K": 9.2, "conductivity_in_100_nm_grains_W_per_m_K": 6.0, "conductivity_by_axis_within_one_100_nm_grain_W_per_m_K": {"a": 6.7, "b": 6.7, "c": 4.6}, "frequency_below_which_heat_is_carried_in_100_nm_grains_cm-1": {"50%": 77, "90%": 119}, "percent_of_heat_by_the_lowest_three_branches_in_100_nm_grains": 72, "lattice_thermal_diffusivity_mm2_per_s": 6.8, "isochoric_heat_capacity_MJ_per_m3_K": 1.33, "heat_carriers": {"median_free_path_nm": 42, "median_speed_km_per_s": 1.9, "median_lifetime_ps": 21, "percent_of_heat_capacity_that_carries_half_the_heat": 6.4}, "frequency_below_which_heat_is_carried_cm-1": {"50%": 71, "90%": 112}, "percent_of_heat_by_frequency_cm-1": {"0 to 20": 5, "20 to 40": 15, "40 to 60": 18, "60 to 80": 25, "80 to 100": 20, "100 to 120": 10, "120 to 140": 3, "over 140": 4}, "percent_of_heat_by_branch": {"1": 33, "2": 23, "3": 22, "4": 6, "5": 8, "6": 1, "7 to 12": 6}, "modes_that_carry_the_most_heat": [{"branch": 1, "at": "q = (1/19, 1/19, 0)", "equivalent_wavevectors": 6, "frequency_cm-1": 18, "speed_km_per_s": 2.3, "lifetime_ps": 300, "percent_of_heat": 1.5}, {"branch": 3, "at": "q = (1/19, 0, 0)", "equivalent_wavevectors": 6, "frequency_cm-1": 20, "speed_km_per_s": 4.5, "lifetime_ps": 42, "percent_of_heat": 1.0}, {"branch": 3, "at": "q = (0, 0, 1/3)", "equivalent_wavevectors": 2, "frequency_cm-1": 21, "speed_km_per_s": 4.0, "lifetime_ps": 120, "percent_of_heat": 1.0}, {"branch": 1, "at": "q = (0, 1/19, 1/3)", "equivalent_wavevectors": 6, "frequency_cm-1": 16, "speed_km_per_s": 2.4, "lifetime_ps": 140, "percent_of_heat": 0.9}, {"branch": 1, "at": "q = (1/19, 1/19, 2/3)", "equivalent_wavevectors": 12, "frequency_cm-1": 29, "speed_km_per_s": 2.1, "lifetime_ps": 130, "percent_of_heat": 0.9}, {"branch": 2, "at": "q = (1/19, 0, 1/3)", "equivalent_wavevectors": 6, "frequency_cm-1": 16, "speed_km_per_s": 2.4, "lifetime_ps": 120, "percent_of_heat": 0.8}, {"branch": 3, "at": "q = (0, 1/19, 1/3)", "equivalent_wavevectors": 6, "frequency_cm-1": 29, "speed_km_per_s": 4.2, "lifetime_ps": 37, "percent_of_heat": 0.8}, {"branch": 1, "at": "q = (1/19, 0, 1/3)", "equivalent_wavevectors": 6, "frequency_cm-1": 16, "speed_km_per_s": 2.3, "lifetime_ps": 120, "percent_of_heat": 0.8}], "heat_capacity_weighted_anharmonic_linewidth_percent_of_frequency": 0.59, "cubic_forces_at_classical_thermal_displacements_percent_of_harmonic": 17, "four_phonon_percent_of_heat_carrying_phonons_scattering": 14, "tunnelling_percent_of_conductivity": 1}, "ground_state": {"method": "r²SCAN+rVV10", "program": "dft", "energy_above_hull_meV_per_atom": 65, "magnetic_order": "none"}, "notes_on_the_results": {"notes": ["The conductivity would be 24% higher without four-phonon scattering, and 3% lower in the relaxation-time approximation.", "Our own correction for the longest sound waves, which phono3py's mesh samples poorly, gives 3% of the conductivity.", "By the fitted force constants, the lowest optical mode at Γ is 96 cm⁻¹, moving the atoms mostly perpendicular to c, with 50% of its kinetic energy on La, 40% on Sr and 10% on Se; and the lowest mode of the waves that double the cell, at q = (0, 0, 3/2), is 53 cm⁻¹, moving the atoms mostly perpendicular to c, with 65% of its kinetic energy on La and 23% on As. A mode can be low because its atoms are heavy, so these shares needn't show which atom is held most loosely.", "A separate calculation of its harmonic spectrum, by frozen waves, found no imaginary mode at its own wavevectors."]}, "run_times": {"this_property": ["Drawing of randomly displaced supercells: 1 s on 4 vCPUs (AMD EPYC).", "r²SCAN+rVV10 single point, 98 runs: from 9 s (20 atoms, 18 k-points) to 23 s (32 atoms, 18 k-points) on 16 vCPUs (AMD EPYC), summing to 20 min.", "r²SCAN+rVV10 single point, 56 runs: from 9 s (16 atoms, 12 k-points) to 28 s (20 atoms, 12 k-points) on 4 vCPUs (AMD EPYC), summing to 20 min.", "r²SCAN DFPT permittivity and Born charges with their ground state (4 atoms, 196 k-points, further k-points of its own for the field's response): 71 s on 4 vCPUs (AMD EPYC).", "phono3py and FourPhonon, phonon Boltzmann transport with three-phonon scattering and randomly sampled four-phonon processes, after a fit of force constants to given forces (4 atoms, 3,249 three-phonon q-points): 2.5 min on 16 vCPUs (AMD EPYC).", "Together these used 7.4 vCPU-hours."]}}